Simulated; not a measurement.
{"formula": "BaPd2Ga", "space_group": "P6_3/mmc", "property": "plasma frequency and Fermi velocity", "method": {"name": "r²SCAN", "program": "The DFT code and BoltzTraP2 26.3.1", "known_error": "In our tests on 28 metals, its plasma frequencies missed the measured ones by 13% in the median and were mostly too high, most of all in the magnets Fe and FeSn, at 1.7 and 2.6 times the measured."}, "notes": ["BoltzTraP2 interpolated the bands from 3720 irreducible k-points. The sums over the Fermi surface are at 300 K, without spin–orbit coupling. The plasma frequency is Drude's, unscreened. All electrons are taken to have one mean free path λ, which isn't calculated. Correlations that make electrons heavier are left out."], "structure": {"cell": {"a": 4.423, "c": 11.172}, "sites": [["Ba", "2c", "1/3", "2/3", 0.25], ["Pd", "4f", "1/3", "2/3", 0.5442], ["Ga", "2a", 0, 0, 0]], "relaxed_in": "r²SCAN", "starting_structure": "a calculated one from the Alexandria database"}, "values": {"plasma_frequency_eV": 4.48, "rms_fermi_velocity_1e5_m_per_s": 6.16, "resistivity_times_mean_free_path_1e-16_ohm_m2": 16.1, "lowest_plasma_frequency_eV": 1.69, "highest_plasma_frequency_eV": 5.36, "resistivity_times_mean_free_path_along_best_axis_1e-16_ohm_m2": 11.6, "resistivity_times_mean_free_path_along_worst_axis_1e-16_ohm_m2": 74.0}, "ground_state": {"method": "r²SCAN", "program": "dft", "energy_above_hull_meV_per_atom": 23, "magnetic_order": "none"}, "notes_on_the_results": {"notes": ["The plasma frequency is 5.36 eV in the ab plane and 1.69 along c, with a root mean square of 4.48. On their own k-mesh, these sums have 0.48 states per eV and atom at the Fermi level.", "The resistivity times λ is 11.6 × 10⁻¹⁶ Ω m² in the ab plane and 74.0 along c, with a harmonic mean of 16.1.", "The remaining notes are on the crystal's structure and ground state.", "The crystal lies 23 meV per atom above another structure of this formula, one from Alexandria in space group Pmmn."]}, "run_times": {"this_property": ["r²SCAN single point with band energies, 2 runs (8 atoms, 324 k-points): 17 s (bands at 48 k-points) and 24 s (bands at 108 k-points) on 4 vCPUs (Intel Xeon).", "r²SCAN single point with band energies, 11 runs (8 atoms, 324 k-points): from 7 s (bands at 320 k-points) to 32 s (bands at 1,240 k-points) on 16 vCPUs, summing to 3.3 min.", "BoltzTraP2, band interpolation and Boltzmann transport, 5 runs (8 atoms): from 6 s (5 bands, 48 irreducible k-points) to 23 s (6 bands, 1,449 irreducible k-points) on 4 vCPUs (AMD EPYC), summing to 52 s.", "BoltzTraP2, band interpolation and Boltzmann transport (8 atoms, 6 bands, 3,720 irreducible k-points): 83 s on 32 vCPUs (Intel Xeon).", "Together these used 1.7 vCPU-hours."]}}